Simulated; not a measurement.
{"formula": "CuFeO2", "space_group": "R-3m", "property": "relaxed structure and ground state", "method": {"name": "LAK", "program": "VASP 6.6.1", "in_general": "The crystal is relaxed with density functional theory in VASP, a plane-wave PAW code, using LAK, a meta-GGA functional, with spin. DFT starts from a learned potential's guess (PET-MAD or PET-OMat) where that lies near the starting structure, and from the starting structure too where the guess goes far. A few collinear magnetic orders are tried wherever a moment survives, and the relaxation keeps the starting symmetry unless such an order lowers it. All this is at 0 K, for perfectly ordered crystals, without zero-point energy, spin–orbit coupling, a Hubbard U or long-range dispersion forces. VASP gives the energies, forces and stresses, and our own optimiser moves the atoms and the cell, with the stress corrected for the finite cutoff."}, "caution": "Some of these results are doubtful; see the notes after them.", "values": {"volume_Å3_per_atom": 11.8, "density_g_per_cm3": 5.33, "formation_energy_eV_per_atom": -1.386, "band_gap_eV": 0.81, "least_direct_gap_eV": 0.89, "magnetic_order": "antiferromagnetic", "net_spin_moment_μB_per_formula_unit": 0.0, "largest_atomic_spin_moment_μB": 3.96}, "structure": {"cell": {"a": 3.078, "c": 17.254}, "sites": [["Cu", "3a", 0, 0, 0], ["Fe", "3b", 0, 0, 0.5], ["O", "6c", 0, 0, 0.1076]], "relaxed_in": "LAK", "starting_structure": "a measured one from the Crystallography Open Database", "before_relaxation": {"space_group": "R-3m", "cell": {"a": 3.035, "c": 17.166}, "sites": [["Cu", "3a", 0, 0, 0], ["Fe", "3b", 0, 0, 0.5], ["O", "6c", 0, 0, 0.104]]}}, "measured": ["Measured at an unlisted temperature: a = 3.035 Å and c = 17.166 Å (Solid State Sciences 5, 1239, 2003; COD 1533117). The relaxed volume is 3.4% larger. In the measured cell, the relaxed fractional coordinates put every atom within 0.07 Å of its measured place."], "notes_on_the_results": {"notes": ["Relaxed CuFeO₂: space group R-3m, 4 atoms in the primitive cell, 11.80 Å³ per atom, 5.33 g/cm³", "Neighbours: Cu has 2 O at 1.86 Å (180° apart). Fe has 6 O at 2.05 Å [FeO₆ octahedron, angles 83 to 97°]. O has 1 Cu at 1.86 Å and 3 Fe at 2.05 Å. The shortest Cu–Cu distance is 3.08 Å, Fe–Fe 3.08 Å and Cu–Fe 3.38 Å.", "Formation energy: −1.386 eV per atom, from fcc Cu (space group Fm-3m), ferromagnetic bcc Fe (space group Im-3m) and O₂ molecules.", "Magnetism: antiferromagnetic, with no net moment. Spins are opposed in 2/3 of the Fe–Fe pairs at 3.08 Å. The moments within atomic spheres, whose radii are about 0.4 of each atom's shortest bond and so grow with it, are Fe ±3.96, O ±0.10 μB.", "This is the lowest state found from 11 collinear starts. On the structure relaxed from parallel spins, rougher runs with fewer k-points give the states these energies in meV per Fe, by the share of Fe–Fe pairs that are opposed: 1/3 at 3.07 Å and 5/6 at 6.06 Å, −13.9; this order (2/3 at 3.07 Å and 2/3 at 6.06 Å), −12.1; 1/3 at 3.07 Å and 2/3 at 6.06 Å, −11.8; 1/3 at 3.07 Å and 1/6 at 6.06 Å, −9.3; parallel, 0. With each relaxed and with the full k-points, this state lies 12.9 meV per Fe below parallel spins. The order that is lowest in the list has no final run to set against this one, so the pattern of the opposed spins is in doubt. The list leaves out further states, from −8.9 up.", "By our own fit to the orders' energies, the couplings compete. So a non-collinear order, which this search leaves out, is likely to be lower on the undistorted crystal, although this order's distortion can make up for that.", "This order strains the crystal by up to 0.5% and shifts atoms by up to 0.01 Å, which is averaged out in the structure above.", "Band gap (LAK): 0.81 eV, indirect. The least direct gap is 0.89 eV. That is in the zone of the magnetic cell, which is 4 times as large as the crystal's primitive cell and folds its bands."], "on_the_method": {"caveats": ["The order that is lowest in the list has no final run to set against this one, so the pattern of the opposed spins is in doubt."]}}, "run_times": {"this_calculation": ["VASP, LAK single point, 11 runs: from 40 s (4 atoms, 108 k-points, spin-polarised, light settings) to 11 min (16 atoms, 64 k-points, spin-polarised, light settings) on 4 vCPUs (Intel Xeon), summing to 51 min.", "VASP, LAK single point, 4 runs (spin-polarised): from 3.8 min (16 atoms, 64 k-points, light settings) to 12 min (16 atoms, 128 k-points) on 16 vCPUs, summing to 26 min.", "The learned potential PET-OMat, finite-difference Hessian to precondition DFT's relaxation, 3 runs: from 7 s (8 atoms) to 8 s (16 atoms) on 4 vCPUs (Intel Xeon), summing to 23 s.", "VASP, LAK relaxation (4 atoms, 256 k-points, spin-polarised, 3 steps): 3.1 min on 4 vCPUs (Intel Xeon).", "VASP, LAK relaxation, 2 runs (spin-polarised): 6.8 min (8 atoms, 100 k-points, 4 steps) and 21 min (16 atoms, 60 k-points, 3 steps) on 16 vCPUs.", "VASP, LAK single point with band energies (16 atoms, 128 k-points, bands at 226 k-points, spin-polarised): 48 min on 16 vCPUs (AMD EPYC).", "Together these used 31 vCPU-hours."]}}